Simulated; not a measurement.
{"material": "amorphous SiO₂/largely crystalline HfO₂ with an oxide layer of 50% B and 50% Y", "family": "dipole layers between amorphous silica and largely crystalline hafnia", "design": {"dopant": "B", "codopant": "Y", "share": 50}, "added_cations_1e14_per_cm2": {"B": 3.63, "Y": 3.63}, "method": "Learned potentials made this structure. NEP89 quenched the two films, and PET-MAD relaxed them, and then, with every mass set to 25 u, melted the middle of the stack at 5000 K, held it at 3200 K for 4.5 ps, cooled it to 1400 K in 9 ps and then to 100 K, and relaxed it. r²SCAN at 500 eV (PAW, Γ point, dipole correction) then relaxed it for up to 12 steps, towards 0.12 eV/Å. Atoms tagged 0 stayed where the potentials put them, and those tagged 2 moved as one body. The undoped stacks' and crystalline oxides' values were calculated beforehand in the DFT code, with the same PAW files. A threshold shift is the vacuum step of a blank, which is the same stack with a layer of HfO₂, less this stack's.", "check_against_measurements": "This method missed its check: for six elements, differences between mean shifts were 0.32 V off, where 0.25 was allowed and predicting no change gives 0.44. That supports a large change's direction, and not its size. The other quantities are unchecked. No measured shift was compared for B. Measured with Y alone, in other stacks: −0.14 V for 0.1 nm of its oxide, and −0.22 V for 0.7 nm (Zheng et al., IEEE Transactions on Electron Devices, 2022).", "limits": "There is no silicon channel, gate metal or fixed charge, and the layer was put at the interface by hand. The potentials have no explicit long-range electrostatics. PET-MAD's energies favour large dipoles more than r²SCAN's do, so it probably exaggerates differences between layers. The slab's free faces can set its gap. The melt's height is fixed by an assumed volume for each oxide, which the added thickness mostly repeats.", "note": "This is one small glass. Its step scatters from glass to glass by 0.6 to 1.2 V, depending on the layer, so only the mean of many is a prediction. A state's shares are as the DFT code divides it among the atoms, and another division would give other shares.", "zero_of_the_shifts": "The blank only adds HfO₂ to HfO₂, which should shift nothing, yet its vacuum step lies 0.26 ± 0.05 V from that of the stack with no layer, for an unknown cause. So the zero of these shifts is unsure by about that much, and those from the blank were mostly more negative than the measured ones. This layer's mean shift is negative from the blank and positive from the stack with no layer, so the calculation doesn't show which way it moves a threshold.", "threshold_shift_of_all_cells_V": {"mean": -0.194, "standard_error": 0.08, "cells": 128, "mean_from_the_stack_with_no_layer": 0.071}, "r2SCAN": {"vacuum_step_hafnia_less_silica_eV": -1.212, "slab_gap_eV": 4.471, "highest_filled_state_shares": {"O": 0.94, "Si": 0.0, "Hf": 0.06, "B": 0.0, "Y": 0.0}, "lowest_empty_state_shares": {"O": 0.4, "Si": 0.0, "Hf": 0.59, "B": 0.0, "Y": 0.01}, "threshold_shift_V": -0.715, "largest_force_left_eV_per_angstrom": 0.069, "dopants": {"B": {"effective_coordination_number": 2.99, "oxygen_bond_angstrom": 1.378, "share_of_its_oxygens_on_Si": 0.08, "share_of_its_oxygens_on_Hf": 0.75}, "Y": {"effective_coordination_number": 5.06, "oxygen_bond_angstrom": 2.271, "share_of_its_oxygens_on_Si": 0.41, "share_of_its_oxygens_on_Hf": 0.53}}, "Si_O_Si_bridges": 43, "oxygens_on_one_Si": 10, "O_O_bonds": 0}, "structure_from_the_learned_potentials": {"cell_angstrom": [10.5, 10.5, 29.0], "elements": "O O O O Si O O Si Si Si O O Si O O O O Si Si O O O O O Si Si O Si O O O O O Si Si Si O Si Si Si Si O O O O O O Si O O O O O O O O O O Si Si Si O O Si O O Si O O O Si O O O O O Hf O O Hf O O O O Hf O O O O O O O Hf O Hf O Hf O O Hf O O Hf Hf Hf Hf O Hf Hf O O Hf O O Hf O O O O O O Hf Hf O Hf O O O O O Hf Hf Hf O O Hf O Hf O O Hf O O O B O B O O O Y O O O O B Y O O O Y B O Y", "tags": "10110100000110001001000101100101011111111000110110010101111011101001000121111222212212211111221112221112111221121212212121112112121222221221122211111111111111111111", "positions_angstrom": [[2.081, 6.308, 10.648], [8.428, 9.501, 7.44], [1.175, 2.711, 9.657], [9.733, 4.768, 13.709], [6.46, 1.243, 5.964], [8.687, 7.849, 12.144], [7.334, 5.438, 5.681], [0.918, 10.482, 6.478], [5.293, 10.36, 8.209], [8.407, 6.592, 6.139], [3.147, 2.494, 6.047], [8.226, 8.496, 15.145], [7.328, 8.169, 11.346], [2.041, 4.934, 6.017], [6.105, 4.55, 7.931], [6.341, 0.931, 7.556], [5.256, 0.1, 9.784], [0.314, 2.493, 8.291], [7.405, 8.448, 8.136], [1.948, 9.656, 10.242], [0.814, 1.424, 7.201], [8.409, 8.034, 5.309], [5.873, 8.886, 7.747], [4.792, 5.153, 10.199], [0.693, 5.272, 6.885], [5.382, 10.394, 12.635], [5.603, 1.387, 11.993], [3.574, 0.929, 6.092], [9.287, 2.164, 8.684], [5.338, 2.711, 9.654], [3.861, 0.274, 7.568], [3.89, 9.944, 12.17], [2.281, 0.068, 5.58], [0.6, 9.357, 9.331], [2.462, 6.61, 12.193], [0.34, 3.499, 10.838], [1.469, 3.649, 14.841], [0.772, 6.33, 9.685], [9.099, 1.344, 10.058], [6.847, 2.638, 16.455], [2.351, 9.639, 11.825], [7.872, 6.982, 7.631], [10.147, 10.115, 5.53], [5.003, 0.852, 5.294], [6.289, 6.931, 11.363], [0.117, 7.838, 9.737], [0.218, 3.897, 7.55], [5.954, 1.44, 10.417], [5.52, 0.082, 14.239], [9.927, 5.966, 6.114], [1.153, 6.205, 8.113], [6.134, 4.581, 12.525], [7.592, 0.254, 5.304], [3.755, 8.746, 15.668], [3.555, 4.084, 8.058], [7.541, 1.162, 10.311], [3.987, 6.189, 12.442], [0.095, 1.233, 14.368], [0.807, 4.401, 13.574], [6.264, 4.364, 6.299], [5.344, 5.663, 11.652], [9.991, 10.468, 9.876], [10.433, 5.01, 10.261], [4.898, 4.13, 8.971], [9.619, 2.444, 11.181], [6.743, 2.852, 5.849], [3.355, 4.049, 6.432], [1.444, 5.926, 13.3], [0.94, 9.397, 7.682], [4.732, 4.597, 5.744], [8.635, 9.6, 5.831], [7.554, 8.532, 9.755], [4.49, 9.549, 21.891], [8.454, 0.85, 20.005], [2.686, 9.175, 17.839], [5.776, 4.035, 19.305], [1.239, 2.086, 16.062], [7.259, 0.803, 23.65], [1.961, 9.548, 21.684], [0.719, 2.55, 23.273], [7.259, 7.806, 23.662], [5.538, 9.765, 17.483], [7.258, 4.298, 23.656], [4.816, 4.304, 23.699], [4.801, 7.897, 17.351], [4.815, 7.798, 23.702], [4.494, 2.552, 21.886], [8.576, 8.01, 19.928], [10.496, 9.183, 19.084], [8.369, 4.17, 20.06], [3.152, 4.316, 19.937], [3.166, 0.837, 20.042], [5.964, 2.55, 23.279], [9.737, 9.549, 21.893], [9.456, 4.36, 18.266], [4.977, 6.047, 18.112], [1.976, 2.61, 19.554], [4.817, 0.802, 23.702], [7.21, 6.058, 21.701], [5.962, 9.549, 23.282], [1.391, 0.2, 12.613], [2.828, 7.775, 20.043], [1.795, 9.155, 16.054], [0.714, 6.05, 23.275], [6.93, 2.481, 19.702], [2.012, 9.708, 19.626], [2.661, 0.654, 15.617], [3.376, 7.8, 22.17], [5.958, 6.051, 23.282], [8.009, 5.75, 18.028], [0.633, 4.197, 19.459], [8.623, 7.802, 22.184], [7.746, 2.017, 15.26], [7.208, 9.551, 21.697], [6.691, 5.955, 19.387], [4.493, 6.052, 21.882], [10.071, 4.304, 23.704], [2.559, 2.697, 17.58], [2.012, 7.803, 23.648], [5.405, 1.919, 16.791], [9.739, 6.054, 21.889], [1.878, 5.982, 19.566], [9.753, 0.676, 18.443], [5.902, 0.832, 19.617], [3.379, 4.301, 22.167], [6.544, 9.401, 12.115], [0.318, 9.399, 14.338], [1.966, 2.552, 21.684], [6.019, 7.943, 19.206], [2.012, 4.297, 23.642], [6.953, 9.732, 19.228], [3.381, 0.8, 22.168], [8.627, 4.302, 22.182], [10.072, 0.802, 23.702], [9.741, 2.554, 21.89], [0.717, 9.548, 23.274], [2.278, 5.989, 17.522], [8.629, 0.801, 22.179], [2.012, 0.798, 23.638], [0.347, 0.077, 16.742], [4.61, 0.185, 15.954], [1.963, 6.056, 21.689], [10.07, 7.798, 23.706], [7.214, 2.556, 21.695], [9.855, 7.985, 19.41], [0.08, 5.28, 16.855], [0.618, 0.133, 13.735], [10.274, 2.474, 17.47], [7.795, 2.725, 17.821], [6.205, 7.478, 16.052], [9.712, 7.203, 13.886], [7.772, 6.317, 14.646], [0.961, 7.301, 15.972], [2.086, 8.164, 12.459], [0.072, 6.831, 19.284], [1.097, 6.165, 16.772], [4.387, 4.086, 17.599], [8.188, 10.187, 17.608], [6.322, 4.104, 16.009], [1.192, 3.624, 12.193], [8.874, 0.005, 15.453], [7.34, 7.434, 15.326], [0.771, 0.977, 19.659], [7.517, 4.265, 14.082]]}, "structure_after_r2SCAN": {"cell_angstrom": [10.5, 10.5, 29.0], "elements": "O O O O Si O O Si Si Si O O Si O O O O Si Si O O O O O Si Si O Si O O O O O Si Si Si O Si Si Si Si O O O O O O Si O O O O O O O O O O Si Si Si O O Si O O Si O O O Si O O O O O Hf O O Hf O O O O Hf O O O O O O O Hf O Hf O Hf O O Hf O O Hf Hf Hf Hf O Hf Hf O O Hf O O Hf O O O O O O Hf Hf O Hf O O O O O Hf Hf Hf O O Hf O Hf O O Hf O O O B O B O O O Y O O O O B Y O O O Y B O Y", "tags": "10110100000110001001000101100101011111111000110110010101111011101001000121111222212212211111221112221112111221121212212121112112121222221221122211111111111111111111", "positions_angstrom": [[1.983, 6.357, 10.658], [8.428, 9.501, 7.44], [1.166, 2.723, 9.654], [9.583, 4.807, 13.574], [6.46, 1.243, 5.964], [8.561, 7.811, 12.097], [7.334, 5.438, 5.681], [0.918, 10.482, 6.478], [5.293, 10.36, 8.209], [8.407, 6.592, 6.139], [3.147, 2.494, 6.047], [7.977, 8.488, 15.051], [7.224, 8.185, 11.309], [2.041, 4.934, 6.017], [6.105, 4.55, 7.931], [6.341, 0.931, 7.556], [5.245, 0.12, 9.78], [0.314, 2.493, 8.291], [7.405, 8.448, 8.136], [1.917, 9.631, 10.21], [0.814, 1.424, 7.201], [8.409, 8.034, 5.309], [5.873, 8.886, 7.747], [4.685, 5.203, 10.134], [0.693, 5.272, 6.885], [5.318, 10.421, 12.599], [5.585, 1.415, 11.99], [3.574, 0.929, 6.092], [9.287, 2.164, 8.684], [5.343, 2.736, 9.669], [3.861, 0.274, 7.568], [3.814, 10.03, 12.14], [2.281, 0.068, 5.58], [0.563, 9.351, 9.314], [2.361, 6.659, 12.199], [0.295, 3.52, 10.8], [1.271, 3.71, 14.772], [0.707, 6.343, 9.665], [9.084, 1.342, 10.05], [6.503, 2.688, 16.224], [2.284, 9.679, 11.796], [7.872, 6.982, 7.631], [10.147, 10.115, 5.53], [5.003, 0.852, 5.294], [6.102, 7.026, 11.293], [0.038, 7.842, 9.691], [0.218, 3.897, 7.55], [5.944, 1.455, 10.416], [5.452, 0.059, 14.209], [9.927, 5.966, 6.114], [1.153, 6.205, 8.113], [6.032, 4.611, 12.373], [7.592, 0.254, 5.304], [3.428, 8.792, 15.449], [3.555, 4.084, 8.058], [7.528, 1.17, 10.314], [3.875, 6.192, 12.433], [-0.194, 1.289, 14.129], [0.664, 4.47, 13.492], [6.264, 4.364, 6.299], [5.211, 5.721, 11.584], [9.965, 10.463, 9.866], [10.362, 5.016, 10.206], [4.898, 4.13, 8.971], [9.602, 2.446, 11.165], [6.743, 2.852, 5.849], [3.355, 4.049, 6.432], [1.319, 5.986, 13.283], [0.94, 9.397, 7.682], [4.732, 4.597, 5.744], [8.635, 9.6, 5.831], [7.527, 8.558, 9.743], [4.061, 9.615, 21.631], [8.056, 0.911, 19.748], [2.306, 9.186, 17.612], [5.347, 4.037, 19.02], [0.907, 2.098, 15.879], [6.83, 0.869, 23.391], [1.532, 9.613, 21.425], [0.29, 2.615, 23.013], [6.83, 7.871, 23.403], [5.132, 9.808, 17.326], [6.83, 4.364, 23.397], [4.387, 4.369, 23.44], [4.442, 7.922, 17.132], [4.387, 7.863, 23.442], [4.066, 2.617, 21.626], [8.184, 8.11, 19.666], [10.1, 9.259, 18.812], [7.921, 4.262, 19.806], [2.725, 4.381, 19.702], [2.752, 0.897, 19.78], [5.535, 2.616, 23.02], [9.309, 9.615, 21.634], [9.045, 4.428, 18.03], [4.576, 6.07, 17.853], [1.554, 2.68, 19.308], [4.388, 0.868, 23.442], [6.781, 6.124, 21.442], [5.534, 9.615, 23.023], [1.287, 0.248, 12.52], [2.424, 7.835, 19.798], [1.467, 9.214, 15.82], [0.285, 6.116, 23.016], [6.513, 2.506, 19.447], [1.607, 9.777, 19.376], [2.348, 0.688, 15.421], [2.947, 7.865, 21.911], [5.53, 6.116, 23.023], [7.592, 5.81, 17.777], [0.212, 4.274, 19.213], [8.194, 7.867, 21.924], [7.462, 2.096, 15.058], [6.78, 9.617, 21.438], [6.283, 5.95, 19.142], [4.064, 6.118, 21.623], [9.642, 4.369, 23.444], [2.216, 2.714, 17.371], [1.584, 7.869, 23.389], [5.081, 1.949, 16.574], [9.31, 6.119, 21.63], [1.475, 6.051, 19.32], [9.357, 0.744, 18.187], [5.51, 0.858, 19.406], [2.95, 4.367, 21.908], [6.491, 9.442, 12.087], [0.021, 9.457, 14.11], [1.537, 2.618, 21.425], [5.637, 7.955, 18.974], [1.584, 4.362, 23.382], [6.568, 9.76, 18.988], [2.952, 0.866, 21.908], [8.198, 4.368, 21.923], [9.643, 0.867, 23.442], [9.313, 2.619, 21.63], [0.289, 9.613, 23.015], [1.865, 6.009, 17.28], [8.2, 0.867, 21.92], [1.583, 0.864, 23.379], [-0.007, 0.138, 16.508], [4.294, 0.212, 15.774], [1.534, 6.122, 21.429], [9.641, 7.864, 23.447], [6.786, 2.621, 21.436], [9.458, 8.067, 19.143], [-0.357, 5.364, 16.597], [0.376, 0.188, 13.54], [9.922, 2.542, 17.245], [7.438, 2.802, 17.593], [5.887, 7.548, 15.859], [9.499, 7.194, 13.888], [7.516, 6.316, 14.563], [0.59, 7.368, 15.761], [2.052, 8.223, 12.476], [-0.334, 6.906, 19.024], [0.693, 6.217, 16.546], [4.005, 4.122, 17.289], [7.787, 10.278, 17.344], [5.959, 4.133, 15.756], [1.142, 3.695, 12.147], [8.509, 0.042, 15.178], [7.063, 7.447, 15.204], [0.357, 1.043, 19.427], [7.358, 4.284, 13.935]]}, "run_times": ["melt and quench of 2 cells with the learned potential PET-MAD, 64 runs (164 atoms): 2,114 to 5,485 s each on 4 vCPUs (AMD EPYC, Intel Xeon).", "r²SCAN relaxation, 128 runs (164 atoms): 118 to 1,173 s each on 16 vCPUs (AMD EPYC, Intel Xeon).", "HSE06 single point, 4 runs (164 atoms): 602 to 1,145 s each on 16 vCPUs (Intel Xeon)."]}